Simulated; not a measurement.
{"formula": "Hf2N2Se", "space_group": "P6_3/mmc", "property": "point defect", "of": {"defect": "Al on Hf's site"}, "method": {"name": "r²SCAN supercell at one k-point, searched from several starting structures in PBEsol, corrected for its size, and set against HSE06's band edges", "program": "VASP 6.6.1, with our DFT code for the band edges and the permittivity, and pydefect 0.10.1 for the correction", "known_error": "Twenty-four acceptors' levels were 0.26 eV from measured ones on average, and mostly too deep; formation energies were 0.5 eV off for Schottky and Frenkel pairs, nearly all in halides, and a like calculation of neutral oxygen vacancies was 0.8 eV off."}, "notes": ["Charges from +1 to −1 were calculated, in a supercell of 70 atoms whose images lie 9.6 Å apart. There, at one mean-value k-point, away from Γ, VASP relaxed nine defect structures with PBEsol, and then, with r²SCAN, the best at each charge that the defect held. A relaxation stops, often at its first step in the second functional, once it is predicted to gain under 4 meV more in the first or 8 meV in the second, and that gain is counted. One that runs out of steps may have up to 50 meV left. The size correction (after Kumagai and Oba) uses a static permittivity of 18 to 28 by axis.", "N₂ is taken as no richer than at 1000 K and 1 bar, and all else is at 0 K.", "Only the nearest neighbours are listed, so longer bonds may be left out."], "caution": "Some of these results are doubtful; see the notes after them.", "structure": {"cell": {"a": 3.616, "c": 13.185}, "sites": [["Hf", "4f", "1/3", "2/3", 0.0981], ["N", "4f", "1/3", "2/3", 0.5659], ["Se", "2b", 0, 0, 0.25]], "relaxed_in": "r²SCAN", "starting_structure": "a calculated one from the Open Quantum Materials Database"}, "values": {"host_band_gap_eV": 1.47, "stable_charges": [0, -1], "transition_levels": [{"charges": "0/-1", "above_valence_band_eV": 0.01, "below_conduction_band_eV": 1.46, "kind": "shallow acceptor"}], "formation_energy_with_fermi_level_at_valence_band_top_eV": {"0": 2.71, "-1": 2.72}, "formation_energy_with_fermi_level_in_mid_gap_eV": 1.99, "growth_for_these_energies": {"favours_the_defect": "most", "chemical_potentials_from_elements_at_0_K_eV": {"Al": -2.23, "Hf": -3.39}, "in_equilibrium_with": ["N₂ gas at 1000 K and 1 bar", "solid HfSe₂ from the Materials Project", "solid AlN from the Materials Project"]}}, "ground_state": {"method": "r²SCAN", "program": "our DFT code", "energy_above_hull_meV_per_atom": 0, "magnetic_order": "none"}, "notes_on_the_results": {"notes": ["Aligned by the mean electrostatic potential, HSE06's valence-band top lies 0.32 eV below r²SCAN's, and its conduction-band bottom 0.20 eV above r²SCAN's, whose gap is 0.95 eV with the supercell's settings. These values leave out spin–orbit coupling, which narrows the ground state's gap by 0.04 eV. Unless it is said below, a deep level stays put while those edges move, so its depth changes by that edge's shift.", "The level (0/−1) is shallow: no deeper state of its hole was found by a search that began in PBEsol, and a hydrogen-like model with a calculated band mass of 0.44 free-electron masses binds it by roughly 0.014 eV.", "At a charge of −1, it has 4 N at 1.93 to 1.97 Å, where Hf had 4 N at 2.13 to 2.16 Å and 3 Se at 2.89 Å (of which 3 Se are now 3.22 Å away), and lies 0.4 Å off the site.", "These further numbers aren't settled. A state at a charge of 0 isn't counted, since some of the charge is in a band. If it is counted, then by r²SCAN's own states, at +1, 0 and −1, (0/−1) lies 0.26 eV inside the valence band. A carrier in a wide orbital is counted from its band edge there, and moves with it from r²SCAN to HSE06. The energy of so spread a hole depends on the cell. At its one k-point, the perfect crystal's highest filled level lies 0.39 eV below the valence-band top.", "With the Fermi level at the valence-band top, the formation energy is 4.12 eV at a charge of +1. By these runs that charge is never stable, and in a larger cell the defect may not keep it.", "The remaining notes are on the crystal's structure and ground state.", "An estimate puts this formula's other structure higher. It rests on a stored DFT result in VASP's r²SCAN+rVV10, shifted by a fit to the scale of our DFT code's r²SCAN. Only the shift depends on a structure that a learned potential relaxed.", "At its size, the gap in r²SCAN is typically 20 to 40% too narrow, by our tests, and can be under half the real one."]}, "run_times": {"this_property": ["Our DFT code, r²SCAN single point (10 atoms, 98 k-points): 5 s on 4 vCPUs (AMD EPYC).", "Our DFT code, HSE06 single point with band energies (10 atoms, 128 k-points, bands at 1 k-point): 47 s on 16 vCPUs (AMD EPYC).", "Our DFT code, r²SCAN single point with band energies (10 atoms, 192 k-points, bands at 4 k-points): 5 s on 4 vCPUs (AMD EPYC).", "Our DFT code, r²SCAN DFPT Γ-point phonons, permittivity and Born charges with their ground state (10 atoms, 128 k-points, further k-points of its own for the field's response): 25 s on 16 vCPUs (AMD EPYC).", "pydefect, finite-size charge corrections, 9 runs: 2 to 4 s each on 4 vCPUs, summing to 20 s.", "Its runs, timed or not, include those on the perfect crystal, and any on an element, but not those behind its hull of competing phases."]}}